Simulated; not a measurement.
{"formula": "Sr4Zn3F14", "space_group": "P-62m", "property": "surface energy and band edges", "of": {"face": "(1 0 -1 0)", "terminations": ["F, with Sr2ZnF4 at 1.41 Å beneath it as cut", "F, with SrF at 0.39 Å beneath it as cut"]}, "method": {"name": "r²SCAN on a slab, with HSE06 for the band edges that are marked so", "program": "dft", "known_error": "In our tests on ten faces, ionisation energies were on average 0.4 eV off in HSE06 and 0.8 in r²SCAN, and up to 1.1 and 1.7 too low (MgO), and seven faces' affinities 0.3 and 0.4 eV off on average, and up to 0.9 and 1.2; the surface energy is untested."}, "notes": ["Those differ slightly, which adds to the error of any difference between the runs, and can by itself fail a check.", "The band edges are the crystal's own, and leave out the face's states in the gap, which either side may hold.", "The cut parts a slightly buckled plane of atoms, and a face that ends in the whole plane can have very different values.", "The slab's two sides differ, so its energy and stress are their means, and any pair of numbers is in the order of the terminations.", "The slab is bare and stoichiometric. A learned potential (PET-OMat) chose its cut and starting positions, from which r²SCAN relaxed it, with its middle held. A reconstruction may have been missed.", "The remaining notes are on the crystal's structure and ground state.", "The gap of a halide in r²SCAN is typically 25 to 35% too narrow, by our tests."], "structure": {"cell": {"a": 6.763, "c": 7.115}, "sites": [["Sr", "2c", "1/3", "2/3", 0], ["Sr", "2e", 0, 0, 0.2382], ["Zn", "3g", 0.4582, 0, 0.5], ["F", "2d", "1/3", "2/3", 0.5], ["F", "3f", 0.7333, 0, 0], ["F", "3g", 0.7586, 0, 0.5], ["F", "6i", 0.3903, 0, 0.2325]], "relaxed_in": "r²SCAN", "starting_structure": "a measured one from the Crystallography Open Database", "slab": {"atoms": 63, "thickness_A": 17.6, "surface_cell": {"a": 6.76, "b": 7.11, "gamma": 90.0}}}, "values": {"mean_surface_energy_J_per_m2": 0.64, "ionisation_energy_eV": [7.51, 8.12], "electron_affinity_eV": [1.86, 2.46], "ionisation_energy_hse06_eV": [8.84, 9.45], "electron_affinity_hse06_eV": [1.43, 2.04], "filled_surface_states_above_valence_top_eV": 0.42, "mean_tensile_surface_stress_averaged_over_directions_N_per_m": 0.5, "outer_atoms_move_out_from_slab_middle_A": [{"F": -0.26}, {"F": -0.15}]}, "ground_state": {"method": "r²SCAN", "program": "dft", "energy_above_hull_meV_per_atom": 6, "magnetic_order": "none"}, "notes_on_the_results": {"notes": ["Relaxing forms new Zn–F bonds of 2.04 Å in place of severed ones.", "The cut breaks 14.5 Sr–F (2.48 to 2.66 Å) and 4.2 Zn–F (1.97 to 2.03 Å) bonds per nm², besides 4.2 Zn–F (2.69 Å) contacts, for the two new faces together.", "Another cut of this face gives 0.68 J/m².", "The remaining notes are on the crystal's structure and ground state.", "The crystal's relaxation began in space group Cm with 21 atoms in the primitive cell, and ended within 0.03 Å of the higher symmetry of space group P-62m."]}, "run_times": {"this_property": ["The learned potential PET-OMat, first guess at the structure, which DFT may not use (21 atoms): 11 s on 4 vCPUs (Intel Xeon).", "The learned potential PET-OMat, screening and relaxations of candidate slabs, 4 runs (at most 128 atoms): from 45 s (1 face) to 8.3 min (13 faces) on 16 vCPUs, summing to 12 min.", "r²SCAN single point, 16 runs: from 15 s (21 atoms, 72 k-points) to 8.9 min (126 atoms, 36 k-points, cell with vacuum) on 16 vCPUs (AMD EPYC), summing to 29 min.", "r²SCAN single point, 5 runs: from 22 s (21 atoms, 36 k-points) to 37 s (42 atoms, 4 k-points, cell with vacuum) on 4 vCPUs (AMD EPYC), summing to 2.4 min.", "r²SCAN relaxation in a fixed cell, 6 runs (cell with vacuum): from 51 s (42 atoms, 9 k-points, 9 steps) to 3.1 min (126 atoms, 6 k-points, 8 steps) on 16 vCPUs (AMD EPYC), summing to 9.0 min.", "r²SCAN single point with band energies, 3 runs (cell with vacuum): from 76 s (63 atoms, 9 k-points, bands at 20 k-points) to 3.9 min (126 atoms, 6 k-points, bands at 14 k-points) on 16 vCPUs (AMD EPYC), summing to 6.9 min.", "r²SCAN single point with band energies (21 atoms, 3×3×3 k-mesh, bands at 1 k-point): 18 s on 4 vCPUs (AMD EPYC).", "HSE06 single point with band energies (21 atoms, 3×3×3 k-mesh, bands at 4 k-points): 50 s on 16 vCPUs (AMD EPYC).", "HSE06 single point, 3 runs (4 k-points, cell with vacuum): from 12 min (42 atoms) to 99 min (84 atoms) on 16 vCPUs (AMD EPYC), summing to 2.1 h.", "r²SCAN single point, 2 runs (63 atoms, cell with vacuum): 70 s (9 k-points) and 4.8 min (64 k-points) on 16 vCPUs (AMD EPYC).", "Together these used 51 vCPU-hours.", "These runs were for 6 cuts of its faces together."]}}